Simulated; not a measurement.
{"formula": "BaAg2IrBr8", "space_group": "P-1", "property": "Bader charges", "method": {"name": "r²SCAN+rVV10, with Bader's analysis of the density", "program": "our DFT code", "known_error": "In our tests on over 100 crystals, our DFT code's and VASP's mean charges of an element differed by 0.01 e in the median, and by about 0.3 e at most, in perchlorates, where our DFT code's match a calculation with all the electrons."}, "notes": ["Sites are numbered by element in the order of the structure's list, and are given only where an element's atoms differ by 0.05 e or more.", "A Bader charge is not an oxidation state: in a salt it's usually smaller, and in an alloy it also counts how the atoms share the space.", "Our own script averages the atoms' charges, and gives any maximum of the density on a bond between two like atoms of a non-metal or metalloid to those atoms.", "Electrons between the atoms, as in an electride, count as an atom's unless the density has a maximum there.", "The values leave out spin–orbit coupling."], "caution": "The crystal's structure or ground state is in some doubt; see the notes after the results.", "values": {"mean_charges_e": {"Ag": 0.53, "Ba": 1.57, "Ir": 0.74, "Br": -0.42}, "charges_of_unlike_sites_e": {"Br1": -0.28, "Br2": -0.39, "Br3": -0.41, "Br4": -0.61}, "mean_basin_volumes_Å3": {"Ag": 20.2, "Ba": 27.7, "Ir": 16.0, "Br": 31.9}}, "structure": {"cell": {"a": 6.157, "b": 6.7, "c": 8.843, "alpha": 90.5, "beta": 92.95, "gamma": 111.17}, "sites": [["Ag", "2i", 0.0107, 0.4927, 0.7518], ["Ba", "1a", 0, 0, 0], ["Ir", "1b", 0, 0, 0.5], ["Br", "2i", 0.2343, 0.7716, 0.4863], ["Br", "2i", 0.2495, 0.2477, 0.3173], ["Br", "2i", 0.2674, 0.2253, 0.7085], ["Br", "2i", 0.301, 0.6928, 0.9885]], "relaxed_in": "r²SCAN+rVV10", "starting_structure": "a calculated one from the Alexandria database"}, "ground_state": {"method": "r²SCAN+rVV10", "program": "our DFT code", "energy_above_hull_meV_per_atom": 49, "magnetic_order": "none"}, "notes_on_the_results": {"notes": ["The remaining notes are on the crystal's structure and ground state.", "The ground state's Fermi level lies about 0.2 eV below a gap of about 1.8 eV, with 1 hole between them for every 12 atoms.", "In our runs, under 1% of the halogen-rich crystals that began from a measured structure were metals without moments. So the real crystal may distort, split its valences or take moments, and have a gap, though HSE06 seldom opened one in such a metal's own structure."]}, "run_times": {"this_property": ["Our DFT code, r²SCAN+rVV10 single point with Bader charges (12 atoms, 280 k-points): 56 s on 16 vCPUs (Intel Xeon)."]}}